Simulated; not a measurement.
{"formula": "Cu3SbSe3", "space_group": "Pnma", "property": "point defect", "of": {"defect": "N on Se's site", "site": ["Se", "4c", 0.0089, 0.25, 0.3555]}, "method": {"name": "HSE06 supercell at one k-point, with the atoms held where r²SCAN left them after a search in PBEsol, and corrected for its size", "program": "VASP 6.6.1, with our DFT code for the band gap and the permittivities, and pydefect 0.10.1 for the correction"}, "notes": ["Only the nearest neighbours are listed, so longer bonds may be left out.", "A shallow level's depth isn't the hybrid's own, since the model takes its mass and permittivity from the study in r²SCAN.", "The remaining notes are on the crystal's structure and ground state.", "r²SCAN puts Cu's and Ag's filled d levels too high, so such a compound's gap is typically 0.6 to 1.1 eV too narrow, and can close."], "caution": "Some of these results are doubtful; see the notes after them.", "values": {"host_band_gap_eV": 1.32, "stable_charges": [0, -1], "transition_levels": [{"charges": "0/-1", "above_valence_band_eV": 0.03, "below_conduction_band_eV": 1.29, "kind": "shallow acceptor"}]}, "structure": {"cell": {"a": 8.017, "b": 10.604, "c": 6.829}, "sites": [["Cu", "4c", 0.209, 0.25, 0.0532], ["Cu", "8d", 0.1034, 0.0508, 0.2269], ["Sb", "4c", 0.2472, 0.25, 0.6165], ["Se", "4c", 0.0089, 0.25, 0.3555], ["Se", "8d", 0.1576, 0.0598, 0.8449]], "relaxed_in": "r²SCAN", "starting_structure": "a measured one from the Crystallography Open Database"}, "ground_state": {"method": "r²SCAN", "program": "our DFT code", "energy_above_hull_meV_per_atom": 31, "magnetic_order": "none"}, "notes_on_the_results": {"notes": ["Charges from +1 to −1 were calculated, in a supercell of 56 atoms whose images lie 10.5 Å apart. There, at one mean-value k-point, away from Γ, VASP relaxed 13 defect structures with PBEsol, and then, with r²SCAN, the best at each charge that the defect held. A relaxation stops, often at its first step in the second functional, once it is predicted to gain under 4 meV more in the first or 8 meV in the second, and that gain is counted. One that runs out of steps may have up to 50 meV left. The size correction (after Kumagai and Oba) uses a static permittivity of 12.2 to 18.9 by axis. Of two sites it is on the one that is lowest at a charge of −1, by 0.09 eV in PBEsol. Its other charges were started only there, and on another site its levels may differ.", "VASP then ran HSE06 on two of the defect's structures and on the perfect cell, with the atoms held. Those are the states that were stable in r²SCAN or might become so, and the hybrid hasn't tested any other charge. The valence-band top is the perfect cell's highest level, moved by r²SCAN's step from its k-point to the true top, and the gap of 1.3 eV is HSE06's by our DFT code. These values leave out spin–orbit coupling, which narrows the ground state's gap by 0.03 eV.", "As the Fermi level rises through the gap, the defect's charge goes from 0 to −1. (0/−1) is shallow: no deeper state of its hole was found, and a hydrogen-like model with a calculated band mass of 0.55 free-electron masses binds it by roughly 0.028 eV. No positive state was found to be stable in the gap.", "Counting from the valence-band top, the study from r²SCAN's energies, in the same gap, has (0/−1) shallow, about 0.028 eV from the valence-band top by a hydrogen-like model.", "At a charge of −1, it has 4 Cu at 1.91 to 2.12 Å and 1 Sb at 2.07 Å, where Se had 4 Cu at 2.41 to 2.61 Å and 1 Sb at 2.61 Å, and lies 0.3 Å off the site, and one Cu atom has moved 1.1 Å towards the defect's site.", "In HSE06 some of the charge is in a band at a charge of 0, so that state is left out.", "At a charge of −1, HSE06 leaves a force of 0.7 eV/Å, net of any in the perfect cell, on an atom, so that state might gain up to some tenths of an eV by relaxing.", "These further numbers aren't settled. A state at a charge of 0 isn't counted, since some of the charge is in a band. If it is counted, then by HSE06's own states, at 0 and −1, (0/−1) lies 0.08 eV inside the valence band. The energy of so spread a hole depends on the cell. At its one k-point, the perfect crystal's highest filled level lies 0.32 eV below the valence-band top, and the hole gains up to 0.11 eV by exchange with itself."], "on_the_method": {"known_error": "Only two deep acceptors' levels were checked, which were 0.06 and 0.13 eV deeper than measured."}}, "run_times": {"this_property": ["Our DFT code, HSE06 single point with band energies (28 atoms, 36 k-points, bands at 4 k-points): 9.9 min on 32 vCPUs (AMD EPYC).", "Our DFT code, r²SCAN single point with band energies (28 atoms, 54 k-points, bands at 4 k-points): 16 s on 16 vCPUs (AMD EPYC).", "Our DFT code, r²SCAN DFPT Γ-point phonons, permittivity and Born charges with their ground state (28 atoms, 54 k-points, further k-points of its own for the field's response): 7.7 min on 16 vCPUs (AMD EPYC).", "pydefect, finite-size charge corrections, 12 runs: 2 to 3 s each on 4 vCPUs (Intel Xeon), summing to 29 s.", "Its runs, timed or not, include those on the perfect crystal, and the semilocal search for the defect's structures."]}}